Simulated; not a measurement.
{"formula": "CoFeCrO4", "space_group": "P4_122", "property": "Bader charges", "method": {"name": "r²SCAN+U (U = 2.3 eV on Co, 2.5 eV on Fe and 1 eV on Cr), with Bader's analysis of the density", "program": "our DFT code", "known_error": "In our tests on over 100 crystals, our DFT code's and VASP's mean charges of an element differed by 0.01 e in the median, and by about 0.3 e at most, in perchlorates, where our DFT code's match a calculation with all the electrons."}, "notes": ["A Bader charge is not an oxidation state: in a salt it's usually smaller, and in an alloy it also counts how the atoms share the space.", "Our own script averages the atoms' charges, and gives any maximum of the density on a bond between two like atoms of a non-metal or metalloid to those atoms.", "The remaining notes are on the crystal's structure and ground state.", "A non-collinear magnetic order, of which none was calculated, may be lower.", "In our tests on oxides, the gap in r²SCAN with a U missed measured ones by 0.5 eV on average, and was about as often too wide as too narrow.", "r²SCAN+U can choose the wrong magnetic order, or give one to a crystal that really has none."], "caution": "The crystal's structure or ground state is in some doubt; see the notes after the results.", "values": {"mean_charges_e": {"Co": 1.38, "Fe": 1.9, "Cr": 1.86, "O": -1.28}, "mean_basin_volumes_Å3": {"Co": 11.1, "Fe": 7.5, "Cr": 7.6, "O": 12.0}}, "structure": {"cell": {"a": 5.943, "c": 8.392}, "sites": [["Co", "4c", 0.2512, 0.2512, 0.375], ["Fe", "4a", 0, 0.2516, 0], ["Cr", "4b", 0.5, 0.2514, 0], ["O", "8d", 0.0224, 0.2533, 0.7585], ["O", "8d", 0.2533, 0.4787, 0.9874]], "relaxed_in": "r²SCAN+U (U = 2.3 eV on Co, 2.5 eV on Fe and 1 eV on Cr)", "starting_structure": "a calculated one from the Open Quantum Materials Database"}, "ground_state": {"method": "r²SCAN+U", "program": "our DFT code", "energy_above_hull_meV_per_atom": 8, "magnetic_order": "ferrimagnetic"}, "notes_on_the_results": {"notes": ["The remaining notes are on the crystal's structure and ground state.", "In rougher runs, whose k-points may differ, another magnetic order lies only 0.6 meV per Co or Fe or Cr atom above the one that is given, and has a gap in r²SCAN+U that is about 0.3 eV narrower.", "In its magnetic order, a distortion shifts atoms by up to 0.01 Å, which is averaged out in the structure that is given."]}, "run_times": {"this_property": ["Our DFT code, r²SCAN+U single point with Bader charges (28 atoms, 150 k-points, spin-polarised): 2.9 min on 16 vCPUs (Intel Xeon)."]}}